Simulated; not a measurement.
{"formula": "Rb2Cu3FeF12", "space_group": "C2/m", "property": "band gap", "method": {"name": "HSE06, without phonons or spin–orbit coupling", "program": "dft", "known_error": "In our tests HSE06 and r²SCAN disagreed on which magnets are half-metals, as on Co₂MnSi and Co₂FeSi, and we have no test of one spin's gap against measurement."}, "notes": ["HSE06 exaggerates a metal's splitting of the spins, and can make a half-metal of one that really has no such gap, or no moments.", "The calculation keeps the crystal's symmetry, so it could miss a gap that needs orbitals or charges to order, or atoms to pair.", "The remaining notes are on the crystal's structure and ground state.", "r²SCAN+U can choose the wrong magnetic order, or give one to a crystal that really has none."], "caution": "The crystal's structure or ground state is in some doubt; see the notes after the results.", "structure": {"cell": {"a": 12.078, "b": 7.268, "c": 7.395, "beta": 124.58}, "sites": [["Rb", "4i", 0.3837, 0, 0.6548], ["Cu", "2a", 0, 0, 0], ["Cu", "4e", 0.25, 0.25, 0], ["Fe", "2c", 0, 0, 0.5], ["F", "4i", 0.0931, 0, 0.3624], ["F", "4i", 0.3229, 0, 0.0546], ["F", "8j", 0.1186, 0.1966, 0.6916], ["F", "8j", 0.1265, 0.1903, 0.0711]], "relaxed_in": "r²SCAN+U (U = 2.5 eV on Fe)", "starting_structure": "a guess, made by putting other elements into another crystal's structure, and relaxing or resizing it with learned potentials"}, "values": {"band_gap_eV": 0.0, "gap_of_one_spin_eV": 4.22, "sizes_of_the_largest_moments_within_atomic_spheres_μB": {"Fe": 4.07, "Cu": 1.07, "F": 0.14}}, "ground_state": {"method": "r²SCAN+U", "program": "dft", "energy_above_hull_meV_per_atom": 3, "band_gap_eV": 0.0, "magnetic_order": "ferrimagnetic"}, "notes_on_the_results": {"notes": ["The bands touch, cross or nearly do, so any gap is under 0.05 eV.", "The band edges aren't followed once the gap has closed, so how far the bands overlap or have crossed is unknown.", "It is a half-metal in HSE06: the minority spin has a gap of 4.22 eV, with the Fermi level about 1.4 eV above the gap's lower edge.", "In r²SCAN+U it is a half-metal too.", "The remaining notes are on the crystal's structure and ground state.", "The crystal's relaxation began in space group R-3m with 18 atoms in the primitive cell, and didn't keep that symmetry.", "The crystal comes out as a metal with its U, which suits insulators: a U favours moments, and an order of charges or orbitals that would open a gap can be missed."]}, "run_times": {"this_property": ["HSE06 single point with band energies, 2 runs (18 atoms, 60 k-points, bands at 8 k-points, spin-polarised): 60 s to 3.4 min each on 16 vCPUs.", "PBEsol+U single point, 2 runs (18 atoms, 2×2×2 k-mesh, spin-polarised): 12 s each on 4 vCPUs (Intel Xeon).", "PBEsol+U search for the lowest filling of the orbitals (18 atoms, 2×2×2 k-mesh, spin-polarised, light settings): 22 s on 4 vCPUs (Intel Xeon).", "Together these used 73 vCPU-minutes."]}}